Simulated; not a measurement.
{"formula": "Sc4RuIn3", "space_group": "P4/mmm", "property": "Bader charges", "method": {"name": "r²SCAN, with Bader's analysis of the density", "program": "our DFT code", "known_error": "In our tests on over 100 crystals, our DFT code's and VASP's mean charges of an element differed by 0.01 e in the median, and by about 0.3 e at most, in perchlorates, where our DFT code's match a calculation with all the electrons."}, "notes": ["Sites are numbered by element in the order of the structure's list, and are given only where an element's atoms differ by 0.05 e or more.", "A Bader charge is not an oxidation state: in a salt it's usually smaller, and in an alloy it also counts how the atoms share the space.", "Our own script averages the atoms' charges, and gives any maximum of the density on a bond between two like atoms of a non-metal or metalloid to those atoms.", "Electrons between the atoms, as in an electride, count as an atom's unless the density has a maximum there.", "The remaining notes are on the crystal's structure and ground state.", "r²SCAN can give a metal moments that are too large, or that the real one lacks, and can choose the wrong order."], "structure": {"cell": {"a": 3.297, "c": 15.334}, "sites": [["Sc", "2g", 0, 0, 0.0979], ["Sc", "2g", 0, 0, 0.365], ["Ru", "1c", 0.5, 0.5, 0], ["In", "1d", 0.5, 0.5, 0.5], ["In", "2h", 0.5, 0.5, 0.2329]], "relaxed_in": "r²SCAN", "starting_structure": "a calculated one from the Alexandria database"}, "values": {"mean_charges_e": {"Sc": 1.37, "Ru": -1.93, "In": -1.19}, "charges_of_unlike_sites_e": {"Sc1": 1.46, "Sc2": 1.28, "In1": -1.28, "In2": -1.14}, "mean_basin_volumes_Å3": {"Sc": 12.5, "Ru": 25.9, "In": 30.2}}, "ground_state": {"method": "r²SCAN", "program": "our DFT code", "energy_above_hull_meV_per_atom": 6, "magnetic_order": "antiferromagnetic"}, "run_times": {"this_property": ["Our DFT code, r²SCAN single point with Bader charges (8 atoms, 512 k-points, spin-polarised): 2.2 min on 4 vCPUs (AMD EPYC)."]}}